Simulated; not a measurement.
{"formula": "InSe3", "space_group": "P1", "property": "point defect", "of": {"defect": "Se vacancy", "site": ["Se", "1a", 0.9793, 0.7258, 0.347]}, "method": {"name": "r²SCAN+rVV10 supercell at one k-point, searched from several starting structures in PBEsol, corrected for its size, and set against HSE06's band edges", "program": "VASP 6.6.1, with our DFT code for the band edges and the permittivity, and pydefect 0.10.1 for the correction", "known_error": "Seven anion vacancies' levels were 0.6 eV from measured ones on average; formation energies were 0.5 eV off for Schottky and Frenkel pairs, nearly all in halides, and a like calculation of neutral oxygen vacancies was 0.8 eV off."}, "caution": "Some of these results are doubtful; see the notes after them.", "structure": {"cell": {"a": 4.102, "b": 7.622, "c": 8.078, "alpha": 67.22, "beta": 84, "gamma": 81}, "sites": [["In", "1a", 0, 0, 0], ["In", "1a", 0.4339, 0.4613, 0.7293], ["Se", "1a", 0.2597, 0.8247, 0.5396], ["Se", "1a", 0.4144, 0.5359, 0.2465], ["Se", "1a", 0.4706, 0.2672, 0.5252], ["Se", "1a", 0.5559, 0.9015, 0.8641], ["Se", "1a", 0.9059, 0.3609, 0.9621], ["Se", "1a", 0.9793, 0.7258, 0.347]], "relaxed_in": "r²SCAN+rVV10", "starting_structure": "a calculated one from the Alexandria database"}, "values": {"host_band_gap_eV": 1.4, "stable_charges": [2, 1, 0, -3, -4], "further_charges_may_be_stable": true, "transition_levels": [{"charges": "+2/+1", "above_valence_band_eV": 0.09, "below_conduction_band_eV": 1.31}, {"charges": "+1/0", "above_valence_band_eV": 0.27, "below_conduction_band_eV": 1.14}, {"charges": "0/-3", "above_valence_band_eV": 1.18, "below_conduction_band_eV": 0.22}, {"charges": "-3/-4", "above_valence_band_eV": 1.38, "below_conduction_band_eV": 0.03}], "formation_energy_with_fermi_level_at_valence_band_top_eV": {"+2": 0.15, "+1": 0.24, "0": 0.51, "-1": 1.8, "-2": 2.91, "-3": 4.05, "-4": 5.43}, "formation_energy_with_fermi_level_in_mid_gap_eV": 0.51, "growth_for_these_energies": {"favours_the_defect": "most", "chemical_potentials_from_elements_at_0_K_eV": {"Se": 0.0}, "in_equilibrium_with": ["the phases into which the crystal would decompose, in its place", "elemental Se"]}, "unpaired_electrons": {"+2": 0, "+1": 1, "0": 0, "-3": 1, "-4": 0}, "capture_of_a_carrier": {"charge_before": 1, "captures": "electron", "zero_phonon_line_eV": 1.14, "relaxation_energy_eV": 0.64, "mean_phonon_energy_meV": null, "huang_rhys_factor": null, "classical_barrier_to_nonradiative_capture_eV": null, "emission_peak_if_radiative_eV": 0.5, "emission_width_at_300_K_eV": 0.43}}, "ground_state": {"method": "r²SCAN+rVV10", "program": "our DFT code", "energy_above_hull_meV_per_atom": 85, "magnetic_order": "none"}, "notes_on_the_results": {"notes": ["Charges from +2 to −4 were calculated, in a supercell of 48 atoms whose images lie 10.9 Å apart. There, at one mean-value k-point, away from Γ, VASP relaxed 28 defect structures with PBEsol, and then, with r²SCAN+rVV10, the best at each charge that the defect held. A relaxation stops, often at its first step in the second functional, once it is predicted to gain under 4 meV more in the first or 8 meV in the second, and that gain is counted. One that runs out of steps may have up to 50 meV left. The size correction (after Kumagai and Oba) uses a static permittivity of 8.7 to 19.7 by axis. Of three sites it is on the one that is lowest at a charge of 0, by 0.44 and 1.27 eV in PBEsol. Its other charges were started only there, and on another site its levels may differ. Of the six sites that Se has, only three were calculated.", "Aligned by the mean electrostatic potential, HSE06's valence-band top lies 0.29 eV below r²SCAN+rVV10's, and its conduction-band bottom 0.21 eV above r²SCAN+rVV10's, whose gap is 0.90 eV with the supercell's settings. Unless it is said below, a deep level stays put while those edges move, so its depth changes by that edge's shift.", "The level (0/−3) takes more than one electron at once (negative U), and there the charge −1 lies 0.11 eV higher and −2 lies 0.04 eV higher.", "At a charge of 0, one Se atom nearby moves 2.3 Å, into the empty site (so that the vacancy is then on that atom's site), and then has 2 Se at 2.46 to 2.97 Å and 1 In at 2.59 Å. At a charge of +1, with one unpaired electron and 60% of the atoms' spin on two Se, one In atom nearby moves 1.9 Å away from the site, and then has 5 Se at 2.63 to 2.90 Å, and two Se have formed a bond of 2.36 Å. At a charge of +2, one In atom nearby moves 1.9 Å away from the site, and then has 5 Se at 2.62 to 2.90 Å, and two Se have formed a bond of 2.36 Å. At a charge of −3, with one unpaired electron and 49% of the atoms' spin on one In and two Se, one In atom nearby moves 1.5 Å towards the site, and then has 4 Se at 2.71 to 3.07 Å, and two Se have formed a bond of 2.76 Å. At a charge of −4, one In atom nearby moves 1.5 Å towards the site, and then has 4 Se at 2.84 to 3.14 Å, and two Se have formed a bond of 2.57 Å.", "At a charge of −2 it or the atoms near it can rearrange, but the best such structure that was found misses being stable by 0.04 eV where it comes nearest: one Se atom nearby moves 2.4 Å, into the empty site (so that the vacancy is then on that atom's site), and then has 2 Se at 2.46 to 2.95 Å and 1 In at 2.58 Å, and 4 atoms have between them formed 2 Se–Se bonds of 2.46 to 2.57 Å.", "These energies put the crystal 85 meV per atom above its competing phases of other formulas, so it is taken as level with them, which narrows the chemical potentials' range or fixes them.", "At a charge of +1 the defect can capture an electron from the conduction-band bottom, which frees 1.14 eV. The atoms then rearrange, by 28.5 amu^½ Å in mass-weighted distance, and give 0.64 eV to phonons, so the emission peaks at 0.50 eV. Of that relaxation, 0.08 eV is the correction for the cell's size, mostly for the ions' polarisation beyond it. The motion and its forces are only those within the cell. An atom moves by 1.5 Å or more, so that distance is too long if a like site lies nearer. By the forces that set off that motion, the phonons' mean energy is 8 meV, and so the Huang–Rhys factor is 75. That makes the band 0.17 eV wide at half its height in the cold, and 0.43 eV at 300 K. The two states' parabolas cross 0.10 eV up, which is the classical barrier to capture without light. Any error in HSE06's gap passes into these energies. One pair of parabolas doesn't describe so long a move, so the phonons' energy, the Huang–Rhys factor and the barrier can't be trusted. In our tests in GaN, this method's emission peaks were 0.15 to 0.9 eV too low.", "That near the valence-band top, and at so high a charge, (+2/+1) may not lie in the gap at all, given the error of the correction for the cell's size. That near the conduction-band bottom, and at so high a charge, (0/−3) and (−3/−4) may not lie in the gap at all, given the error of the correction for the cell's size.", "A separate search, for the crystal's doping limits, found this defect lower, with a formation energy at the valence-band top of 2.36 eV at a charge of −2 and 3.90 eV at −3, though perhaps on another site. So a stable charge or a level may be missing or wrong here.", "With the Fermi level less than 0.05 eV below the conduction-band bottom its energy is below zero, so it would form until it had pushed the Fermi level back. No growth is in equilibrium with so unstable a crystal. Its own atoms' chemical potentials are on average 0.08 eV higher than those that are used, and one element's may be many times that, which would shift the formation energies, but not the levels.", "The size correction reaches 2.0 eV, so the energy at a charge of −4 is less sure. The level (+2/+1) lies inside r²SCAN's own valence band, and would leave the gap if it moved with that edge to HSE06's. The level (+1/0) lies inside r²SCAN's own valence band, and would leave the gap if it moved with that edge to HSE06's. The level (−3/−4) lies inside r²SCAN's own conduction band, and would leave the gap if it moved with that edge to HSE06's. The charge +1 is stable by only 0.09 eV, which is within this method's error, so it may not be stable at all. At a charge of 0 the vacancy has moved from the site that is named to a neighbouring one, which may be of another kind. Only the nearest neighbours are listed, so longer bonds may be left out.", "The remaining notes are on the crystal's structure and ground state.", "Another structure of this formula, one from Alexandria in space group P1 too but with its atoms arranged differently, lies 22 meV per atom below the crystal.", "At its size, the gap in r²SCAN+rVV10 is typically 20 to 40% too narrow, by our tests, and can be under half the real one."]}, "run_times": {"this_property": ["Our DFT code, r²SCAN single point (8 atoms, 48 k-points): 16 s on 4 vCPUs (AMD EPYC).", "Our DFT code, r²SCAN single point (8 atoms, 180 k-points): 14 s on 16 vCPUs (AMD EPYC).", "Our DFT code, r²SCAN single point with band energies (8 atoms, 96 k-points, bands at 298 k-points): 22 s on 16 vCPUs (AMD EPYC).", "Our DFT code, r²SCAN single point with band energies (8 atoms, 96 k-points, bands at 22 k-points): 32 s on 4 vCPUs (AMD EPYC).", "Our DFT code, HSE06 single point with band energies (8 atoms, 72 k-points, bands at 5 k-points): 6.3 min on 16 vCPUs (Intel Xeon).", "Our DFT code, r²SCAN single point with band energies (8 atoms, 96 k-points, bands at 4 k-points): 28 s on 4 vCPUs (Intel Xeon).", "Our DFT code, r²SCAN DFPT Γ-point phonons, permittivity and Born charges with their ground state (8 atoms, 96 k-points, further k-points of its own for the field's response): 4.1 min on 16 vCPUs (Intel Xeon).", "pydefect, finite-size charge corrections, 29 runs: 2 to 3 s each on 4 vCPUs (AMD EPYC), summing to 77 s.", "Its runs, timed or not, include those on the perfect crystal, and any on an element, but not those behind its hull of competing phases."]}}